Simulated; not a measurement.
{"material": "Al₀.₅₆₂₅Ga₀.₄₃₇₅P₀.₆₈₇₅Sb₀.₃₁₂₅/ZnS₀.₂₅Se₀.₆₂₅Te₀.₁₂₅ on Ge(110)", "family": "junctions between semiconductors of different families", "design": {"substrate": "Ge", "face": "110", "first": "Al0.5625Ga0.4375P0.6875Sb0.3125", "second": "ZnS0.25Se0.625Te0.125"}, "junction": "Al₀.₅₆₂₅Ga₀.₄₃₇₅P₀.₆₈₇₅Sb₀.₃₁₂₅/ZnS₀.₂₅Se₀.₆₂₅Te₀.₁₂₅ on Ge(110)", "substrate": "Ge", "face": "110", "method": "VASP. Each layer is strained to the substrate's lattice and relaxed in r²SCAN+rVV10. Its band edges are HSE06's, plus the shift that spin–orbit coupling gives the valence edge in r²SCAN. A superlattice of the two, relaxed in r²SCAN, lines them up. An alloy's conduction edge is the centre of its lowest unfolded valley. Its valence edge comes from the centre of its cell's three top levels, split again by the standard three-band formula, with its parents' calculated splitting under this strain and the cell's own strength of spin–orbit coupling.", "check_against_measurements": {"summary": "Against 14 measured junctions between families, the barrier for holes missed by 0.38 eV on average and by up to 0.75. Ten have germanium or its tin alloy as one side, six of them from one laboratory, and all ten steps came out too large in size. Only two join a III–V to a II–VI, and both came out about 0.2 eV too small. The other two, with silicon and copper chloride, came out 0.6 eV too small, and silicon-rich layers were left out of these rules after that was seen. Ten were measured on (001), where the offset depends on the interface's make-up, and all were calculated on (110). Barriers for electrons missed by 0.34 on average, their changes were no better than predicting none, and the gaps weren't scored.", "properties": {"barrier for holes": {"bar": "missed, with values 0.38 eV off on average against a bar of 0.34, though its error in a change is 0.17 where predicting no change has 0.49", "least_change_taken_as_resolved": "0.65 eV"}}, "failed": {"barrier for electrons": "an error in a change of 0.34 eV, against a bar of 0.17 and 0.33 for predicting no change"}}, "limits": "The atoms are at rest and the interfaces abrupt. Each layer is taken as coherent and uniform, whether or not it could be grown so. This method's gaps are mostly too small, by up to about 0.3 eV in cubic III–V compounds, 0.5 in cubic II–VI ones and 0.9 in ZnO, so it can close a narrow gap that is really open. Real interfaces between families mix and dope each other, which is left out. Against the centre of the top levels in cells of 256 atoms, in r²SCAN without spin–orbit coupling, an alloy's valence edge was mostly within 0.04 eV, but up to 0.12 too low in alloys of very unlike anions, whose highest, partly localised level lay up to 0.18 above it. The small cell also mixes the valleys, so the conduction edge can lie 0.3 eV above the cell's lowest level, and is then uncertain by about 0.1.", "definition": "A barrier is the step in energy that a carrier meets in passing from the first layer into the second, as the mean of the superlattice's two interfaces. For electrons it is the second layer's conduction edge less the first's, and for holes the first layer's valence edge less the second's.", "barriers_eV": {"HSE06": {"electrons": -0.172, "holes": 0.867}, "HSE06 with spin–orbit coupling": {"electrons": -0.172, "holes": 0.838}}, "alignment_as_calculated": "of type II, with electrons in the second layer and holes in the first, whose edges lie 1.31 eV apart, though its smaller barrier is near enough to zero for the method's error to change the type", "first_layer": {"material": "Al0.5625Ga0.4375P0.6875Sb0.3125", "cell": "one special quasirandom structure of 32 atoms", "unstrained_a_by_Vegards_law_A": 5.666, "mean_strain_in_plane_percent": -0.28, "strain_along_growth_axis_percent": 0.14, "mean_tensile_stress_in_plane_GPa": -0.3, "mean_bond_lengths_A": {"Al–P": 2.391, "Al–Sb": 2.601, "Ga–P": 2.392, "Ga–Sb": 2.582}, "band_gap_eV": {"HSE06": 1.598, "HSE06 with spin–orbit coupling": 1.484}, "HSE06_valleys_above_conduction_edge_eV": {"X": [0.06, 0.06, 0.0], "Δ": [0.11, 0.11, 0.04], "L": [0.5, 0.48, 0.45, 0.52], "Γ": [0.71]}, "splitting_of_top_two_valence_bands_from_its_parents_under_this_strain_eV": 0.024, "small_cells_own_highest_level_above_the_valence_edge_eV": 0.108, "structure_before_relaxing": {"cell_A": [[7.99, 0.0, 0.0], [0.0, 11.3, 0.0], [0.0, 0.0, 8.027]], "symbols": ["Al", "P", "Al", "P", "Al", "P", "Ga", "P", "Al", "Sb", "Al", "Sb", "Ga", "Sb", "Ga", "P", "Al", "P", "Al", "Sb", "Ga", "P", "Ga", "P", "Ga", "P", "Al", "P", "Ga", "Sb", "Al", "P"], "positions_A": [[0.0, 0.0, 1.003], [0.0, 1.412, 3.01], [1.998, 2.825, 3.01], [1.998, 4.238, 1.003], [0.0, 0.0, 5.017], [0.0, 1.412, 7.023], [1.998, 2.825, 7.023], [1.998, 4.238, 5.017], [0.0, 5.65, 1.003], [0.0, 7.062, 3.01], [1.998, 8.475, 3.01], [1.998, 9.888, 1.003], [0.0, 5.65, 5.017], [0.0, 7.062, 7.023], [1.998, 8.475, 7.023], [1.998, 9.888, 5.017], [3.995, 0.0, 1.003], [3.995, 1.412, 3.01], [5.993, 2.825, 3.01], [5.993, 4.238, 1.003], [3.995, 0.0, 5.017], [3.995, 1.412, 7.023], [5.993, 2.825, 7.023], [5.993, 4.238, 5.017], [3.995, 5.65, 1.003], [3.995, 7.062, 3.01], [5.993, 8.475, 3.01], [5.993, 9.888, 1.003], [3.995, 5.65, 5.017], [3.995, 7.062, 7.023], [5.993, 8.475, 7.023], [5.993, 9.888, 5.017]]}, "structure_after_relaxing": {"cell_A": [[7.99, 0.0, 0.0], [0.0, 11.3, 0.0], [0.0, 0.0, 8.024]], "symbols": ["Al", "P", "Al", "P", "Al", "P", "Ga", "P", "Al", "Sb", "Al", "Sb", "Ga", "Sb", "Ga", "P", "Al", "P", "Al", "Sb", "Ga", "P", "Ga", "P", "Ga", "P", "Al", "P", "Ga", "Sb", "Al", "P"], "positions_A": [[-0.133, 0.158, 1.02], [0.006, 1.414, 3.051], [2.005, 2.757, 3.026], [2.059, 4.097, 1.028], [0.006, 0.027, 4.991], [-0.004, 1.411, 6.978], [2.028, 2.78, 7.001], [2.016, 4.119, 4.996], [0.192, 5.511, 0.999], [-0.008, 7.058, 3.053], [2.145, 8.49, 3.182], [2.006, 9.967, 1.014], [-0.022, 5.379, 5.006], [-0.026, 7.061, 6.968], [1.989, 8.629, 6.826], [2.015, 10.022, 4.966], [4.109, 0.185, 1.001], [3.989, 1.411, 3.054], [5.988, 2.667, 3.152], [5.977, 4.143, 1.011], [3.977, 0.049, 5.015], [4.001, 1.408, 6.973], [5.969, 2.72, 6.866], [5.966, 4.114, 4.982], [3.868, 5.656, 1.144], [4.004, 7.04, 3.083], [5.851, 8.594, 3.023], [5.962, 10.016, 1.042], [4.01, 5.497, 4.922], [3.999, 7.064, 6.993], [5.977, 8.753, 7.027], [5.965, 10.005, 4.989]]}}, "second_layer": {"material": "ZnS0.25Se0.625Te0.125", "cell": "one special quasirandom structure of 32 atoms", "unstrained_a_by_Vegards_law_A": 5.633, "mean_strain_in_plane_percent": 0.3, "strain_along_growth_axis_percent": -0.2, "mean_tensile_stress_in_plane_GPa": 0.4, "mean_bond_lengths_A": {"Zn–S": 2.361, "Zn–Se": 2.452, "Zn–Te": 2.578}, "band_gap_eV": {"HSE06": 2.293, "HSE06 with spin–orbit coupling": 2.15}, "HSE06_valleys_above_conduction_edge_eV": {"Γ": [0.0], "L": [1.17, 1.18, 1.21, 1.23], "X": [1.32, 1.32, 1.3], "Δ": [1.43, 1.45, 1.42]}, "splitting_of_top_two_valence_bands_from_its_parents_under_this_strain_eV": 0.021, "small_cells_own_highest_level_above_the_valence_edge_eV": 0.088, "structure_before_relaxing": {"cell_A": [[7.99, 0.0, 0.0], [0.0, 11.3, 0.0], [0.0, 0.0, 7.952]], "symbols": ["Zn", "S", "Zn", "S", "Zn", "S", "Zn", "Se", "Zn", "S", "Zn", "Se", "Zn", "Se", "Zn", "Se", "Zn", "Te", "Zn", "Te", "Zn", "Se", "Zn", "Se", "Zn", "Se", "Zn", "Se", "Zn", "Se", "Zn", "Se"], "positions_A": [[0.0, 0.0, 0.994], [0.0, 1.412, 2.982], [1.998, 2.825, 2.982], [1.998, 4.238, 0.994], [0.0, 0.0, 4.97], [0.0, 1.412, 6.958], [1.998, 2.825, 6.958], [1.998, 4.238, 4.97], [0.0, 5.65, 0.994], [0.0, 7.062, 2.982], [1.998, 8.475, 2.982], [1.998, 9.888, 0.994], [0.0, 5.65, 4.97], [0.0, 7.062, 6.958], [1.998, 8.475, 6.958], [1.998, 9.888, 4.97], [3.995, 0.0, 0.994], [3.995, 1.412, 2.982], [5.993, 2.825, 2.982], [5.993, 4.238, 0.994], [3.995, 0.0, 4.97], [3.995, 1.412, 6.958], [5.993, 2.825, 6.958], [5.993, 4.238, 4.97], [3.995, 5.65, 0.994], [3.995, 7.062, 2.982], [5.993, 8.475, 2.982], [5.993, 9.888, 0.994], [3.995, 5.65, 4.97], [3.995, 7.062, 6.958], [5.993, 8.475, 6.958], [5.993, 9.888, 4.97]]}, "structure_after_relaxing": {"cell_A": [[7.99, 0.0, 0.0], [0.0, 11.3, 0.0], [0.0, 0.0, 7.95]], "symbols": ["Zn", "S", "Zn", "S", "Zn", "S", "Zn", "Se", "Zn", "S", "Zn", "Se", "Zn", "Se", "Zn", "Se", "Zn", "Te", "Zn", "Te", "Zn", "Se", "Zn", "Se", "Zn", "Se", "Zn", "Se", "Zn", "Se", "Zn", "Se"], "positions_A": [[0.004, 0.103, 0.99], [0.04, 1.402, 2.986], [1.854, 2.906, 2.919], [1.944, 4.251, 0.983], [0.022, 0.099, 4.971], [0.029, 1.402, 6.951], [1.916, 2.835, 7.013], [1.955, 4.242, 4.977], [0.139, 5.747, 1.05], [0.027, 7.077, 2.987], [1.929, 8.457, 2.99], [1.948, 9.885, 0.992], [0.012, 5.717, 4.913], [0.02, 7.064, 6.949], [1.972, 8.485, 6.95], [1.94, 9.879, 4.972], [4.003, -0.103, 0.91], [3.97, 1.409, 2.987], [6.154, 2.767, 3.075], [6.024, 4.256, 0.987], [3.976, -0.114, 5.051], [3.965, 1.411, 6.95], [6.067, 2.703, 6.876], [6.033, 4.257, 4.984], [3.837, 5.646, 0.997], [3.972, 7.082, 2.985], [6.066, 8.421, 2.975], [6.051, 9.878, 0.992], [3.981, 5.626, 4.964], [3.972, 7.075, 6.951], [6.016, 8.457, 6.96], [6.046, 9.881, 4.968]]}}, "superlattice_before_relaxing": {"cell_A": [[7.99, 0.0, 0.0], [0.0, 11.3, 0.0], [0.0, 0.0, 31.948]], "symbols": ["Al", "P", "Al", "P", "Al", "P", "Ga", "P", "Al", "Sb", "Al", "Sb", "Ga", "Sb", "Ga", "P", "Al", "P", "Al", "Sb", "Ga", "P", "Ga", "P", "Ga", "P", "Al", "P", "Ga", "Sb", "Al", "P", "Al", "P", "Al", "P", "Al", "P", "Ga", "P", "Al", "Sb", "Al", "Sb", "Ga", "Sb", "Ga", "P", "Al", "P", "Al", "Sb", "Ga", "P", "Ga", "P", "Ga", "P", "Al", "P", "Ga", "Sb", "Al", "P", "Zn", "S", "Zn", "S", "Zn", "S", "Zn", "Se", "Zn", "S", "Zn", "Se", "Zn", "Se", "Zn", "Se", "Zn", "Te", "Zn", "Te", "Zn", "Se", "Zn", "Se", "Zn", "Se", "Zn", "Se", "Zn", "Se", "Zn", "Se", "Zn", "S", "Zn", "S", "Zn", "S", "Zn", "Se", "Zn", "S", "Zn", "Se", "Zn", "Se", "Zn", "Se", "Zn", "Te", "Zn", "Te", "Zn", "Se", "Zn", "Se", "Zn", "Se", "Zn", "Se", "Zn", "Se", "Zn", "Se"], "positions_A": [[7.857, 0.158, 1.02], [0.006, 1.414, 3.051], [2.005, 2.757, 3.026], [2.059, 4.097, 1.028], [0.006, 0.027, 4.991], [7.986, 1.411, 6.978], [2.028, 2.78, 7.001], [2.016, 4.119, 4.996], [0.192, 5.511, 0.999], [7.982, 7.058, 3.053], [2.145, 8.49, 3.182], [2.006, 9.967, 1.014], [7.968, 5.379, 5.006], [7.965, 7.061, 6.968], [1.989, 8.629, 6.826], [2.015, 10.022, 4.966], [4.109, 0.185, 1.001], [3.989, 1.411, 3.054], [5.988, 2.667, 3.152], [5.977, 4.143, 1.011], [3.977, 0.049, 5.015], [4.001, 1.408, 6.973], [5.969, 2.72, 6.866], [5.966, 4.114, 4.982], [3.868, 5.656, 1.144], [4.004, 7.04, 3.083], [5.851, 8.594, 3.023], [5.962, 10.016, 1.042], [4.01, 5.497, 4.922], [3.999, 7.064, 6.993], [5.977, 8.753, 7.027], [5.965, 10.005, 4.989], [7.857, 0.158, 9.044], [0.006, 1.414, 11.075], [2.005, 2.757, 11.05], [2.059, 4.097, 9.052], [0.006, 0.027, 13.015], [7.986, 1.411, 15.002], [2.028, 2.78, 15.025], [2.016, 4.119, 13.02], [0.192, 5.511, 9.022], [7.982, 7.058, 11.077], [2.145, 8.49, 11.206], [2.006, 9.967, 9.038], [7.968, 5.379, 13.03], [7.965, 7.061, 14.992], [1.989, 8.629, 14.85], [2.015, 10.022, 12.99], [4.109, 0.185, 9.025], [3.989, 1.411, 11.078], [5.988, 2.667, 11.176], [5.977, 4.143, 9.035], [3.977, 0.049, 13.039], [4.001, 1.408, 14.997], [5.969, 2.72, 14.89], [5.966, 4.114, 13.006], [3.868, 5.656, 9.168], [4.004, 7.04, 11.107], [5.851, 8.594, 11.047], [5.962, 10.016, 9.066], [4.01, 5.497, 12.945], [3.999, 7.064, 15.016], [5.977, 8.753, 15.051], [5.965, 10.005, 13.013], [0.004, 0.103, 17.038], [0.04, 1.402, 19.034], [1.854, 2.906, 18.966], [1.944, 4.251, 17.031], [0.022, 0.099, 21.019], [0.029, 1.402, 22.998], [1.916, 2.835, 23.061], [1.955, 4.242, 21.024], [0.139, 5.747, 17.097], [0.027, 7.077, 19.035], [1.929, 8.457, 19.038], [1.948, 9.885, 17.04], [0.012, 5.717, 20.96], [0.02, 7.064, 22.997], [1.972, 8.485, 22.997], [1.94, 9.879, 21.019], [4.003, 11.197, 16.958], [3.97, 1.409, 19.035], [6.154, 2.767, 19.123], [6.024, 4.256, 17.035], [3.976, 11.186, 21.099], [3.965, 1.411, 22.998], [6.067, 2.703, 22.924], [6.033, 4.257, 21.031], [3.837, 5.646, 17.044], [3.972, 7.082, 19.033], [6.066, 8.421, 19.023], [6.051, 9.878, 17.04], [3.981, 5.626, 21.012], [3.972, 7.075, 22.999], [6.016, 8.457, 23.008], [6.046, 9.881, 21.016], [0.004, 0.103, 24.988], [0.04, 1.402, 26.984], [1.854, 2.906, 26.917], [1.944, 4.251, 24.981], [0.022, 0.099, 28.969], [0.029, 1.402, 30.949], [1.916, 2.835, 31.011], [1.955, 4.242, 28.975], [0.139, 5.747, 25.048], [0.027, 7.077, 26.985], [1.929, 8.457, 26.988], [1.948, 9.885, 24.99], [0.012, 5.717, 28.911], [0.02, 7.064, 30.947], [1.972, 8.485, 30.948], [1.94, 9.879, 28.97], [4.003, 11.197, 24.908], [3.97, 1.409, 26.985], [6.154, 2.767, 27.073], [6.024, 4.256, 24.985], [3.976, 11.186, 29.049], [3.965, 1.411, 30.948], [6.067, 2.703, 30.874], [6.033, 4.257, 28.982], [3.837, 5.646, 24.995], [3.972, 7.082, 26.983], [6.066, 8.421, 26.973], [6.051, 9.878, 24.99], [3.981, 5.626, 28.962], [3.972, 7.075, 30.949], [6.016, 8.457, 30.958], [6.046, 9.881, 28.966]]}, "superlattice_after_relaxing": {"cell_A": [[7.99, 0.0, 0.0], [0.0, 11.3, 0.0], [0.0, 0.0, 31.948]], "symbols": ["Al", "P", "Al", "P", "Al", "P", "Ga", "P", "Al", "Sb", "Al", "Sb", "Ga", "Sb", "Ga", "P", "Al", "P", "Al", "Sb", "Ga", "P", "Ga", "P", "Ga", "P", "Al", "P", "Ga", "Sb", "Al", "P", "Al", "P", "Al", "P", "Al", "P", "Ga", "P", "Al", "Sb", "Al", "Sb", "Ga", "Sb", "Ga", "P", "Al", "P", "Al", "Sb", "Ga", "P", "Ga", "P", "Ga", "P", "Al", "P", "Ga", "Sb", "Al", "P", "Zn", "S", "Zn", "S", "Zn", "S", "Zn", "Se", "Zn", "S", "Zn", "Se", "Zn", "Se", "Zn", "Se", "Zn", "Te", "Zn", "Te", "Zn", "Se", "Zn", "Se", "Zn", "Se", "Zn", "Se", "Zn", "Se", "Zn", "Se", "Zn", "S", "Zn", "S", "Zn", "S", "Zn", "Se", "Zn", "S", "Zn", "Se", "Zn", "Se", "Zn", "Se", "Zn", "Te", "Zn", "Te", "Zn", "Se", "Zn", "Se", "Zn", "Se", "Zn", "Se", "Zn", "Se", "Zn", "Se"], "positions_A": [[7.865, 0.123, 1.066], [0.005, 1.486, 3.025], [1.991, 2.861, 3.023], [2.021, 4.239, 1.055], [0.007, 0.112, 4.984], [7.988, 1.489, 6.969], [2.025, 2.859, 7.002], [2.014, 4.191, 5.0], [0.147, 5.631, 0.908], [7.982, 7.139, 3.008], [2.138, 8.574, 3.215], [2.007, 9.946, 1.01], [7.968, 5.448, 4.961], [7.965, 7.136, 6.935], [1.99, 8.707, 6.845], [2.016, 10.107, 4.993], [4.106, 0.141, 1.12], [3.982, 1.503, 3.063], [5.992, 2.758, 3.146], [5.983, 4.214, 1.002], [3.976, 0.141, 5.022], [3.999, 1.492, 6.976], [5.973, 2.798, 6.882], [5.967, 4.181, 4.99], [3.884, 5.711, 1.125], [4.001, 7.126, 3.053], [5.855, 8.67, 3.071], [5.966, 10.01, 1.09], [4.01, 5.565, 4.885], [4.002, 7.14, 6.958], [5.98, 8.828, 7.02], [5.965, 10.097, 5.008], [7.86, 0.23, 9.026], [0.006, 1.492, 11.049], [2.003, 2.834, 11.02], [2.052, 4.186, 9.038], [0.012, 0.089, 12.974], [8.005, 1.438, 14.96], [2.001, 2.786, 14.904], [2.024, 4.202, 12.982], [0.192, 5.608, 9.014], [7.979, 7.123, 11.1], [2.144, 8.555, 11.231], [2.005, 10.035, 9.065], [7.979, 5.452, 13.073], [7.998, 7.089, 15.075], [1.989, 8.677, 14.873], [2.024, 10.093, 13.023], [4.109, 0.252, 9.006], [3.995, 1.499, 11.034], [5.994, 2.758, 11.18], [5.984, 4.231, 9.042], [3.978, 0.142, 12.98], [3.98, 1.441, 14.954], [5.986, 2.71, 14.862], [5.965, 4.188, 13.035], [3.868, 5.733, 9.136], [4.006, 7.113, 11.075], [5.851, 8.665, 11.012], [5.966, 10.089, 9.048], [4.007, 5.599, 12.935], [3.987, 7.095, 15.05], [6.0, 8.706, 14.899], [5.963, 10.082, 12.961], [0.019, 0.168, 16.957], [0.04, 1.315, 19.057], [1.856, 2.799, 18.97], [1.946, 4.103, 16.999], [0.024, 0.004, 21.027], [0.033, 1.32, 23.005], [1.92, 2.762, 23.065], [1.954, 4.167, 21.02], [0.175, 5.674, 17.174], [0.026, 7.013, 19.093], [1.936, 8.389, 18.996], [1.957, 9.909, 17.022], [0.012, 5.647, 21.006], [0.024, 6.993, 23.029], [1.979, 8.41, 22.977], [1.945, 9.795, 20.995], [3.979, 11.305, 16.793], [3.971, 1.318, 19.017], [6.153, 2.66, 19.129], [6.024, 4.169, 17.049], [3.978, 11.102, 21.085], [3.97, 1.33, 22.991], [6.073, 2.622, 22.908], [6.035, 4.182, 21.019], [3.803, 5.55, 17.089], [3.972, 7.003, 19.063], [6.06, 8.351, 18.979], [6.034, 9.921, 17.007], [3.982, 5.551, 21.04], [3.974, 6.997, 23.025], [6.017, 8.381, 23.016], [6.044, 9.791, 21.002], [0.009, 0.025, 25.004], [0.042, 1.315, 27.013], [1.855, 2.827, 26.946], [1.95, 4.164, 25.0], [0.017, 0.006, 29.003], [0.008, 1.353, 30.993], [1.943, 2.834, 31.113], [1.944, 4.17, 29.003], [0.137, 5.652, 25.062], [0.025, 7.012, 26.973], [1.931, 8.386, 26.955], [1.958, 9.816, 24.966], [-0.004, 5.644, 28.876], [-0.036, 7.034, 30.893], [1.987, 8.409, 30.938], [1.933, 9.787, 28.941], [4.011, 11.135, 24.919], [3.962, 1.314, 27.03], [6.147, 2.665, 27.059], [6.022, 4.163, 24.979], [3.974, 11.074, 29.098], [3.989, 1.368, 30.971], [6.058, 2.72, 30.899], [6.037, 4.178, 28.944], [3.843, 5.567, 25.021], [3.972, 7.005, 27.011], [6.063, 8.354, 27.004], [6.052, 9.805, 25.007], [3.989, 5.532, 28.983], [4.005, 7.019, 30.965], [5.972, 8.565, 31.176], [6.048, 9.79, 29.026]]}, "run_times": ["r²SCAN+rVV10 relaxation of a strained layer in VASP, 2 runs (32 atoms): 1,492 to 3,139 s each on 16 vCPUs (AMD EPYC, Intel Xeon).", "r²SCAN and HSE06 levels of a strained layer in VASP, 2 runs (32 atoms): 1,099 to 1,502 s each on 16 vCPUs (AMD EPYC, Intel Xeon).", "r²SCAN levels of a strained layer, without and with spin–orbit coupling, in VASP, 2 runs (32 atoms): 629 to 637 s each on 16 vCPUs (AMD EPYC, Intel Xeon).", "r²SCAN relaxation of the superlattice in VASP, 2 runs (128 atoms): 1,778 to 4,884 s each on 60 vCPUs (AMD EPYC, Intel Xeon)."]}